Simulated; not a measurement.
{"formula": "CaGe(BO3)2", "space_group": "R-3", "property": "point defect", "of": {"defect": "La on Ca's site"}, "method": {"name": "HSE06 supercell at one k-point, with the atoms held where r²SCAN left them after a search in PBEsol, and corrected for its size", "program": "VASP 6.6.1, with our DFT code for the band gap and the permittivities, and pydefect 0.10.1 for the correction"}, "notes": ["Charges from +1 to −1 were calculated, in a supercell of 110 atoms whose images lie 10.8 Å apart. There, at one mean-value k-point, away from Γ, VASP relaxed eleven defect structures with PBEsol, and then, with r²SCAN, the best at each charge that the defect held. A relaxation stops, often at its first step in the second functional, once it is predicted to gain under 4 meV more in the first or 8 meV in the second, and that gain is counted. One that runs out of steps may have up to 50 meV left. The size correction (after Kumagai and Oba) uses a static permittivity of 7.5 to 9.4 by axis.", "Where La has a partly filled d or f shell, its levels are less sure, since its structures and spins come from semilocal functionals, and a hybrid too can misplace such a shell.", "This La has its usual valence at a charge of +1, so at −1 the last electrons may be trapped on the host's atoms beside it. Only the nearest neighbours are listed, so longer bonds may be left out.", "The remaining notes are on the crystal's structure and ground state.", "The gap in r²SCAN is typically 20 to 30% too narrow, by our tests."], "caution": "Some of these results are doubtful; see the notes after them.", "structure": {"cell": {"a": 4.708, "c": 15.637}, "sites": [["Ca", "3a", 0, 0, 0], ["Ge", "3b", 0, 0, 0.5], ["B", "6c", 0, 0, 0.2335], ["O", "18f", 0.0207, 0.4013, 0.9042]], "relaxed_in": "r²SCAN", "starting_structure": "a calculated one, made by putting other elements into a structure from the Materials Project or the Crystallography Open Database and relaxing it with the learned potential PET-OMat"}, "values": {"host_band_gap_eV": 6.7, "stable_charges": [1, -1], "transition_levels": [{"charges": "+1/-1", "above_valence_band_eV": 5.21, "below_conduction_band_eV": 1.49}]}, "ground_state": {"method": "r²SCAN", "program": "our DFT code", "energy_above_hull_meV_per_atom": 6, "magnetic_order": "none"}, "notes_on_the_results": {"notes": ["VASP then ran HSE06 on three of the defect's structures and on the perfect cell, with the atoms held. Those are the states that were stable in r²SCAN or might become so, with any other spin that lay lowest in PBEsol but that neither of the two could hold, and the hybrid hasn't tested any other charge. The valence-band top is the perfect cell's highest level, moved by r²SCAN's step from its k-point to the true top, and the gap of 6.7 eV is HSE06's by our DFT code.", "As the Fermi level rises through the gap, the defect's charge goes from +1 to −1. (+1/−1) lies 5.21 eV above the valence-band top and 1.49 eV below the conduction-band bottom. It takes more than one electron at once (negative U), and there the charge 0 lies 0.61 eV higher.", "Counting from the valence-band top, the study from r²SCAN's energies, in the same gap, has (+1/0) at 5.18 eV; (0/−1) at 5.29 eV. That study's energy at a charge of 0 isn't plain r²SCAN's, whose self-interaction tends to spread a carrier. The trapped electron's energy is taken from its orbital, as calculated in the same structure without that carrier. Not all of that study's levels are settled.", "At a charge of +1, it has 6 O at 2.42 Å, where Ca had 6 O at 2.37 Å. At a charge of −1, it has 7 O at 2.31 to 2.55 Å, where Ca had 6 O at 2.37 Å, and one O atom has moved 1.0 Å off its site.", "With self-interaction taken out, the study in r²SCAN traps an electron 1.52 eV from the conduction-band bottom, at a charge of 0. Methods can differ by half an eV or more on such a carrier, even on one structure.", "HSE06 often makes so wide a gap too narrow, by a few tenths of an eV or, in the widest, by over 2 eV, so levels may lie further from one edge or both than is given, and one just inside the true gap may be missed."], "on_the_method": {"known_error": "Twenty donors' levels were 0.13 eV from measured ones on average, but the eight deeper than 0.1 eV were 0.3 off and the worst 1.2."}}, "run_times": {"this_property": ["Our DFT code, r²SCAN single point (10 atoms, 100 k-points): 3 s on 4 vCPUs (Intel Xeon 6975P-C).", "Our DFT code, HSE06 single point with band energies (10 atoms, 4×4×4 k-mesh, bands at 1 k-point): 20 s on 16 vCPUs (Intel Xeon).", "Our DFT code, r²SCAN single point with band energies (10 atoms, 196 k-points, bands at 4 k-points): 4 s on 4 vCPUs (AMD EPYC).", "Our DFT code, r²SCAN DFPT Γ-point phonons, permittivity and Born charges with their ground state (10 atoms, 100 k-points, further k-points of its own for the field's response): 17 s on 4 vCPUs (Intel Xeon 6975P-C).", "pydefect, finite-size charge corrections, 18 runs: 2 to 5 s each on 4 vCPUs, summing to 54 s.", "Its runs, timed or not, include those on the perfect crystal, and the semilocal search for the defect's structures."]}}